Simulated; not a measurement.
{"formula": "Mn2FeCr3O8", "space_group": "R-3m", "property": "magnetic ground state among collinear orders", "method": {"name": "r²SCAN+U (U = 1.7 eV on Mn, 2.5 eV on Fe and 1 eV on Cr)", "program": "dft", "known_error": "On oxides and halides with a U in our tests, it told rightly whether a magnet has a net moment or is an antiferromagnet in 158 of 184, missed measured ordered moments by 0.3 μB on average, and gave an order to 10 of 11 that really have none. Its competing phases and elements may have used one too. Put on one zero, their energies agreed within 0.13 meV per atom in nine of ten, but about one magnetic run in fifty ended in another state."}, "notes": ["The moments are spins alone, and a site's is that within a sphere whose radius is about 0.4 of its atom's shortest bond.", "A label such as O2 counts that element's sites, in the structure's order.", "In our tests on oxides, the gap in r²SCAN with a U missed measured ones by 0.5 eV on average, and was about as often too wide as too narrow."], "caution": "Some of these results are doubtful; see the notes after them.", "structure": {"cell": {"a": 5.985, "c": 14.698}, "sites": [["Mn", "6c", 0, 0, 0.376], ["Fe", "3a", 0, 0, 0], ["Cr", "9d", 0.5, 0, 0.5], ["O", "6c", 0, 0, 0.2364], ["O", "18h", 0.1497, 0.8503, 0.0891]], "relaxed_in": "r²SCAN+U (U = 1.7 eV on Mn, 2.5 eV on Fe and 1 eV on Cr)", "starting_structure": "a calculated one from the Materials Project"}, "values": {"magnetic_order": "antiferromagnetic", "kind_of_order_is_decided_in_this_method": true, "net_moment_μB_per_formula_unit": 0.0, "site_moments_μB": {"Mn": [4.0, -4.0], "Fe": [3.97, -3.97], "Cr": [2.45, -2.45], "O2": [0.07, -0.07]}, "list_of_orders": [{"order": "the ground state's order (spins opposed in 2/3 of the Cr–Cr pairs at 3.01 Å, half of the Cr–Fe pairs at 3.01 Å and all of the Fe–Mn pairs at 3.52 Å)", "energy_meV_per_magnetic_atom": -61}, {"order": "spins opposed in 2/3 of the Cr–Cr pairs at 3.01 Å, 1/3 of the Cr–Fe pairs at 3.01 Å and all of the Fe–Mn pairs at 3.52 Å", "energy_meV_per_magnetic_atom": -60}, {"order": "spins opposed in none of the Cr–Cr pairs at 3.01 Å, half of the Cr–Fe pairs at 3.01 Å and all of the Fe–Mn pairs at 3.52 Å", "energy_meV_per_magnetic_atom": -60}, {"order": "Fe and Cr opposed to Mn (spins opposed in none of the Cr–Cr pairs at 3.01 Å, none of the Cr–Fe pairs at 3.01 Å and all of the Fe–Mn pairs at 3.52 Å)", "energy_meV_per_magnetic_atom": -59}, {"order": "Fe opposed to Mn and Cr (spins opposed in none of the Cr–Cr pairs at 3.01 Å, all of the Cr–Fe pairs at 3.01 Å and all of the Fe–Mn pairs at 3.52 Å)", "energy_meV_per_magnetic_atom": -57}, {"order": "Cr opposed to Mn and Fe (spins opposed in none of the Cr–Cr pairs at 3.01 Å, all of the Cr–Fe pairs at 3.01 Å and none of the Fe–Mn pairs at 3.52 Å)", "energy_meV_per_magnetic_atom": -35}, {"order": "parallel spins", "energy_meV_per_magnetic_atom": 0}]}, "measured": ["Measured on MnFe0.5Cr1.5O4 (alloy, spinel, Fd-3m): saturation moment per atom 0.111 μB.", "Measured on MnFe0.5Cr1.5O4 (alloy, spinel, Fd-3m): saturation moment per atom 0.114 μB."], "ground_state": {"method": "r²SCAN+U", "program": "dft", "energy_above_hull_meV_per_atom": 3}, "notes_on_the_results": {"notes": ["By their coarse meshes of k-points, the list's energies can be several meV off.", "Spins are opposed in 2/3 of the Cr–Cr pairs at 2.99 Å and in half of the Cr–Fe pairs at 3.00 Å.", "This is the lowest state found from 16 collinear starts. The list's distances and energies, per Mn or Fe or Cr atom, are from rougher runs with fewer k-points, on the structure relaxed from parallel spins. With the two compared states relaxed and with the full k-points, this state lies 66 meV per Mn or Fe or Cr atom below parallel spins. In rougher runs, whose k-points may differ, another magnetic order has nearly the lowest one's energy, and a gap in r²SCAN+U that is about 0.3 eV narrower. The list leaves out further states, from −59 up.", "In its magnetic order, a distortion strains the crystal by up to 0.4% and shifts atoms by up to 0.02 Å, which is averaged out in the structure that is given."]}}